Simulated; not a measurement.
{"formula": "Zn2Sn2Sb3P", "space_group": "C2", "property": "second-order optical susceptibility", "method": {"name": "r²SCAN perturbation theory to third order, for the electrons at low frequency with the ions held, on the structure from r²SCAN+rVV10", "program": "The DFT code, with our own scripts for the figures over directions", "known_error": "The error of these figures isn't known, since our tests against measurement counted no such run."}, "notes": ["The response has local fields but no excitons, and keeps r²SCAN's own gap, which is about 0.3 eV on its k-mesh, though a mesh can miss the band edges.", "If spin–orbit coupling, which this response leaves out, makes the real gap narrower than r²SCAN's is without it, the electrons' response is probably larger, and if it closes or inverts the gap these values don't hold.", "The remaining notes are on the crystal's structure and ground state.", "The ground state's two gaps alone don't show whether spin–orbit coupling has inverted the bands.", "With spin–orbit coupling a gap in r²SCAN+rVV10 is usually too narrow, unless the bands are inverted, so it needn't be nearer the real one than the gap without."], "caution": "Some of these results are doubtful; see the notes after them.", "structure": {"cell": {"a": 13.663, "b": 6.126, "c": 6.108, "beta": 116.38}, "sites": [["Zn", "4c", 0.1148, 0, 0.8399], ["Sn", "4c", 0.1212, 0.4611, 0.3856], ["Sb", "2a", 0, 0.7525, 0], ["Sb", "4c", 0.2494, 0.7282, 0.7824], ["P", "2b", 0, 0.2131, 0.5]], "relaxed_in": "r²SCAN+rVV10", "starting_structure": "a calculated one from the Open Quantum Materials Database"}, "values": {"powder_d_pm_per_V": null, "largest_d_with_pump_and_harmonic_polarised_alike_pm_per_V": null}, "ground_state": {"method": "r²SCAN+rVV10", "program": "dft", "energy_above_hull_meV_per_atom": 21, "magnetic_order": "none"}, "notes_on_the_results": {"notes": ["This run failed a check, so its figures are only in these notes, as calculated, and aren't given as values. In r²SCAN+rVV10 the least direct gap is only 0.31 eV, under our limit of 0.7 eV, below which a response of third order depends strongly on the gap, and may not be converged.", "d = χ⁽²⁾/2 in pm/V, with x along a, y along b and z normal to both: d₁₆ = −483, d₁₄ = +292, d₂₃ = +185, d₂₂ = −148, and symmetry gives the rest.", "Kurtz and Perry's root mean square over orientations, as for a powder, is 414 pm/V. With the pump and its harmonic polarised alike, d reaches 715 pm/V, at θ = 74° from z and φ = 141° from x.", "The electrons' refractive index at low frequency is 3.785 for light polarised at θ = 19° from z and φ = 0° from x; 3.963 along b; 4.202 at θ = 71° from z and φ = 180° from x (x lies along a, and z is normal to a and b). Miller's ratio, the powder's d over the cube of the mean susceptibility of 14.9, is 0.125 pm/V. The run bounds its own numerical error at 1.40 pm/V in an entry of d.", "The remaining notes are on the crystal's structure and ground state.", "In r²SCAN+rVV10, a gap as narrow as this crystal's is often half the real one, or less."]}, "run_times": {"this_property": ["r²SCAN DFPT Raman tensors and χ⁽²⁾ with their ground state (8 atoms, 4×4×4 k-mesh, 9×9×9 k-mesh for the density and further k-points of its own for the field's response): 41 min on 16 vCPUs (AMD EPYC)."]}}